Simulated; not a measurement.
{"compound": "Ir(hfac)3", "formula": "C15H3F18IrO6", "g_per_mol": 813.4, "ligands_with_charges_guessed_from_their_bond_lengths": {"hfac": "FC(F)(F)C(=O)C=C([O-])C(F)(F)F, bound by 2 O in the start"}, "crystal": "This packing is hypothetical. The start is the measured structure of Cr(hfac)3 (at 91 K, Philip G. Jessop et al., 2002, doi:10.1021/ic020057h; COD 4318157), with its Cr replaced by Ir. A real crystal of the compound, if there is one, may pack or join in another way, which would probably make it less volatile. As it's used here, it's in P2_1/c and is made of molecules, with 4 C15H3F18IrO6 in a primitive cell.", "method": "Plane-wave PAW DFT in VASP 6.6.1, at 520 eV, without spin–orbit coupling. rev-vdW-DF2 relaxed the crystal, with its cell and in its starting symmetry unless a mode at Γ proved clearly unstable, and the free molecule. r²SCAN-D4, r²SCAN+rVV10 and, in all but the dearest crystals, PBE0-D4 are single points on those structures. The compound is taken to stay this crystal and to evaporate whole: melting, other crystal forms, the loss of a ligand and decomposition weren't calculated, so a value doesn't show that it can be sublimed. Each molecule is in a cube that keeps it over 9 Å from its images, with a dipole correction. The crystal's k-mesh is 2×2×1 for its energies, in a primitive cell of 8.7×13.0×19.0 Å, and repeats over at least 10.5 Å for its relaxation. PBE0's exact exchange is cut off at 7 Å in both phases. No larger or smaller molecule was tried in the vapour. Its vibrations weren't calculated, so it has no vapour pressure, and the crystal's stability is untested.", "known_errors": ["In a check against measurements, rev-vdW-DF2 met our marks for enthalpies and temperatures, but missed our mark for changes between like compounds. They're mostly halides, carbonyls, cyclopentadienyls and β-diketonates, with no amide or alkoxide. Some vibrations, single points and gases' shapes were redone after its first scores.", "On 69 measured crystals the enthalpy's mean error was 13% in rev-vdW-DF2, 13% in r²SCAN-D4, 19% in r²SCAN+rVV10 and 11% in PBE0-D4, with biases of +8%, +3%, +17% and +3%. Part of that is the measurements', as two of one compound differ by 13% on average, in the 39 that have several. In rev-vdW-DF2 the change between 92 like pairs was off by 14 kJ/mol (81% of its mean size), with the right sign in 40 of the 53 changes of 10 kJ/mol or more.", "On 29, the kelvins at which a measured pressure is reached were off by 8%, 12%, 8% and 12%, in that order of methods, and the pressures by a mean 1.0, 1.6, 1.0 and 1.7 powers of ten. For the 16 metal-organics, hypothetical packings included, log10 of the calculated pressure over the measured one averaged +1.2, +1.9, +0.1 and +2.4, and 9 M(acac)3's entropies of sublimation were 12 to 20% too high, which r²SCAN+rVV10's high enthalpies offset.", "Hypothetical packings were off by 24% in 25 enthalpies and 15% in 6 temperatures, in rev-vdW-DF2. The worst temperature, ZrBr4's, was off by -44%.", "A second DFT program, our DFT code, repeated 44 early crystals' static energies on the same structures. It differed by a mean 1.5% in r²SCAN+rVV10, but was always lower in rev-vdW-DF2: by 4 to 7% for compounds with carbon, and by up to 18% for halides.", "In small crystals, 680 eV (six tested) or finer grids (five) moved the static energies by 0.6% at most. Another 3 Å on the least vacuum and the mesh's least repeat (eleven) moved them by up to 0.3%, or 2% in SbI3. A larger cell for the vibrations moved six crystals' entropies by up to 1.6%, and their lowest optical modes by up to 7%, but in 39 whose first cell had forces of over 0.04 eV/Å it moved the entropy by up to 6%, and in 17 of those a low mode by 10 to 58%. ", "For a random 30 early molecules of over 35 atoms, a longer search of the gas's shapes, from another seed, gained at most 0.6 kJ/mol (0.3% of the static energy). "], "spin": {"net_unpaired_electrons": "0", "about": "The lowest that was found in r²SCAN, for the molecule in its starting shape. It's held in both phases, with the crystal's molecules parallel.", "others_in_kJ_per_mol_above_it": {"2": 203}}, "sublimation": [{"change": "Ir(hfac)3, crystal → Ir(hfac)3, gas", "static_energy_kJ_per_mol": {"rev-vdW-DF2": 121.8, "r²SCAN-D4": 125.0, "r²SCAN+rVV10": 155.6, "PBE0-D4": 106.4, "range": "49.2 kJ/mol, 39% of their mean size"}, "enthalpy_at_298_K_kJ_per_mol_guessed_as_2RT_less": {"rev-vdW-DF2": 116.9, "r²SCAN-D4": 120.0, "r²SCAN+rVV10": 150.6, "PBE0-D4": 101.4, "range": "49.2 kJ/mol, 40% of their mean size"}}], "parts_of_the_first_static_energy_kJ_per_mol": {"parting_the_rigid_molecules_in_rev-vdW-DF2": 128.5, "their_relaxing_in_the_gas_in_rev-vdW-DF2": -6.7, "the_D4_term_of_r²SCAN-D4": 79.6, "the_D4_term_of_PBE0-D4": 129.0}, "in_rev-vdW-DF2": {"mean_bonds_Å": {"relaxed_crystal": {"Ir–O": 2.01}, "gas": {"Ir–O": 2.009}}, "crystal": {"density_g_per_cm3": 2.495, "short_contacts_between_molecules_Å": {"F···C": 2.98, "F···F": 2.74, "F···H": 2.54, "Ir···F": 3.98}, "space_group": "P2_1/c", "hall_symbol": "-P 2ybc", "cell_Å_and_degrees": [8.735, 13.03, 20.602, 90.0, 112.586, 90.0], "fractional_sites": "Ir 0.7424 0.9795 0.7721; F 0.6823 0.3087 0.8552; F 0.8391 0.2693 0.9643; F 0.9504 0.2886 0.8860; F 0.6207 0.8115 0.9423; F 0.6426 0.9488 0.0070; F 0.8665 0.8677 0.0109; F 0.6056 0.1161 0.5144; F 0.7727 0.9838 0.5526; F 0.8585 0.1382 0.5931; F 0.2193 0.1693 0.6518; F 0.1548 0.0382 0.5789; F 0.1764 0.0172 0.6879; F 0.3171 0.9416 0.8381; F 0.2624 0.8448 0.9137; F 0.3000 0.7748 0.8236; F 0.8344 0.6367 0.6563; F 0.6389 0.7449 0.5955; F 0.6055 0.6480 0.6765; O 0.7915 0.1202 0.8158; O 0.7079 0.9131 0.8534; O 0.7875 0.0324 0.6895; O 0.4981 0.0110 0.7318; O 0.9866 0.9485 0.8179; O 0.6815 0.8475 0.7185; C 0.7559 0.0694 0.9219; C 0.4976 0.0634 0.6191; C 0.9655 0.7912 0.7525; C 0.7862 0.1381 0.8762; C 0.7228 0.9648 0.9084; C 0.6658 0.0559 0.6321; C 0.4277 0.0437 0.6686; C 0.0465 0.8671 0.8014; C 0.7944 0.7875 0.7148; C 0.8159 0.2521 0.8964; C 0.7103 0.8975 0.9673; C 0.7253 0.0748 0.5722; C 0.2417 0.0661 0.6467; C 0.2336 0.8570 0.8441; C 0.7192 0.7026 0.6604; H 0.7593 0.0991 0.9719; H 0.4144 0.0876 0.5669; H 0.0402 0.7303 0.7434"}, "gas": {"Ir(hfac)3": {"search": "The learned potential OrbMol-v2 relaxed 16 shaken starts, with any groups turned, and no other isomer tried. DFT relaxed the shape that it has in the crystal's start, and the potential's lowest. The first ended lower, by 0.4 kJ/mol.", "ligand_atoms_at_bonding_distance": "Ir has 6 O", "dipole_D": 0.04, "structure_Å": "Ir -0.002 -0.012 -0.010; F 2.050 -2.711 -3.236; F 3.574 -1.204 -3.724; F 3.666 -2.277 -1.810; F -0.002 3.531 -3.054; F 2.019 3.088 -3.791; F 1.743 3.948 -1.787; F -2.247 -4.410 1.900; F -1.573 -2.865 3.308; F -0.102 -4.119 2.264; F -2.469 -2.068 -3.420; F -3.985 -2.851 -2.035; F -3.906 -0.701 -2.472; F 3.377 0.527 3.176; F 3.487 2.383 2.005; F 2.520 2.382 3.977; F -1.976 3.093 3.789; F -3.143 1.333 3.181; F -2.990 3.070 1.842; O 1.293 -1.145 -1.048; O 0.276 1.653 -1.098; O -0.277 -1.577 1.221; O -1.456 -0.522 -1.300; O 1.546 0.530 1.152; O -1.394 1.002 1.025; C 1.908 0.638 -2.562; C -2.105 -2.497 -0.065; C 0.186 1.866 2.638; C 1.936 -0.661 -2.048; C 1.118 1.677 -2.065; C -1.211 -2.430 1.006; C -2.156 -1.582 -1.120; C 1.374 1.314 2.153; C -1.075 1.673 2.071; C 2.824 -1.720 -2.715; C 1.221 3.075 -2.691; C -1.287 -3.476 2.127; C -3.149 -1.806 -2.270; C 2.703 1.654 2.845; C -2.307 2.308 2.731; H 2.550 0.856 -3.412; H -2.813 -3.322 -0.079; H 0.249 2.495 3.522"}}}, "run_times": ["r²SCAN single point on a molecule, to choose its spin, in VASP, 2 runs (43 atoms): 113 to 773 s each on 16 vCPUs (AMD EPYC, Intel Xeon).", "rev-vdW-DF2 relaxation of a crystal and its cell in VASP (172 atoms): 5,513 s on 16 vCPUs (AMD EPYC).", "single points on a crystal, up to r²SCAN+rVV10, in VASP (172 atoms): 1,194 s on 16 vCPUs (AMD EPYC).", "single points on a crystal, up to PBE0, in VASP (172 atoms): 8,304 s on 32 vCPUs (AMD EPYC).", "rev-vdW-DF2 single point on a molecule in its crystal's shape, in VASP (43 atoms): 273 s on 16 vCPUs (AMD EPYC).", "a search of a molecule's shapes, with the learned potential OrbMol-v2 (43 atoms): 84 s on 8 vCPUs (AMD EPYC).", "rev-vdW-DF2 relaxation of a molecule in VASP, 2 runs (43 atoms): 1,388 to 4,404 s each on 16 vCPUs (AMD EPYC).", "single points on a molecule, up to r²SCAN+rVV10, in VASP (43 atoms): 555 s on 16 vCPUs (AMD EPYC).", "single points on a molecule, up to PBE0, in VASP (43 atoms): 1,226 s on 16 vCPUs (AMD EPYC)."]}